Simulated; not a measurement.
{"step": "In• + H₂ → In–H + H", "site": "a dangling bond on In, backed by two P and one O", "place": "0.9 Å into the InP from interface 2, the lower cation-terminated (001) face of InP under HfO₂", "stack": "HfO₂ on In-terminated InP(001)", "series": ["a molecule that passivates one dangling bond and frees an H atom (at H110, a dangling bond on In, backed by two P and one O) in a stack of HfO₂ on In-terminated InP(001), by the molecule"], "model": "The clean cell has 221 atoms and is 11.8 × 11.8 Å in the plane. It repeats 16 Å of InP and 12 Å of amorphous HfO₂, with no vacuum. The cell is a periodic stack of 16 Å of InP(001), at its own r²SCAN lattice in the plane, and 12 Å of amorphous HfO₂, of about 9.7 g/cm³. The channel's two faces have 36 In–O and 2 In–H bonds. Two of the crystal's own bonds beside them have opened. The film has just enough oxygen to close every shell. The learned potentials NEP89 and PET-MAD melted the film and cooled it over about 160 ps, with restraints that kept the faces' chosen bonds, the layers and a small dipole, and kept it from crystallising. It was chosen from several such quenches for a clean gap and a weak field in the channel, in r²SCAN. r²SCAN made and undid 24 defects in it, to let it settle, and relaxed its atoms and its period. A real interface has many local structures, and this is only one model.", "method": "Plane-wave PAW DFT in our DFT code, with waves that fade out about a cutoff of 510 eV and end at 561, the one k-point (¼, ¼, ¼) and 0.01 eV of Gaussian smearing. A model of springs sketched routes for this step, with its possible partners and the sides from which they meet. A learned potential followed those, and proposed 2 routes. The meta-GGA r²SCAN took a single point at each one's top, and relaxed the ends of each, with all atoms free in a fixed lattice. It ran a climbing-image nudged elastic band of five inner images on 2 of them, and the one with about the lowest top is given, with a preference for the named bonds and for low ends. The screened hybrid HSE06 then relaxed that route's ends and band again. The values in the double range-separated hybrid HISS and the long-range corrected hybrid LC-ωPBE are single points on HSE06's structures. The values in r²SCAN+rVV10 and the GGA RPBE are single points on r²SCAN's structures. The periodic images of each stage's fitted dipole are removed by this study's own model of layered dielectrics. Every functional's start, top and end were solved with a search for lower electronic states. This is one step at one site of one model, and another mechanism can be lower. The energies have no vibrations, tunnelling or temperature.", "known_errors": "Against 10 measured activation energies of H₂'s reaction with dangling bonds and of the H's loss, with zero-point terms, HSE06 was 0.35 eV off on average (16% of their size). That missed our marks, but beat predicting no change between like cases. The others' mean misses were: HISS 0.36 eV (17%), r²SCAN 0.39 eV (18%). At the Si and Ge of a channel, its barriers counted from H₂ in the gas were on average 0.33 eV too low (21%), and its energies to free an H atom 0.48 eV too high (18%). Some of the measured barriers count from H₂ dissolved in the oxide, which could move that first error by 0.1 eV (6%) either way. Those are all in Si, SiGe, SiC or SiO₂, and no other material's, passivant's or step's energy was checked. In 162 cases drawn at random, a wider search from another seed found a top over 0.1 eV lower in r²SCAN for 11, by up to 1.05 eV (65% of its barrier). In 124 cases, VASP's r²SCAN barrier on the same structures differed by 0.01 eV on average (0.9%). A site alone was relaxed once from the clean stack's structure, with no search for lower forms. ", "notes": ["In HSE06 and r²SCAN the H that is given off ends bonded to In7 and P15, and not as a free atom.", "An H lies between its bonds at only one of HSE06's and r²SCAN's tops. So r²SCAN's zero-point terms may not suit the hybrids' barriers, and neither the hybrids' rates nor an isotope ratio is given.", "In RPBE the start has an electron in the stack's own bands, or on atoms further from the site. Its energy then may depend on this thin cell, so no barrier or reaction energy uses it."], "conventions": "The reaction energy is the end's less the start's. Each is this route's own local minimum, with the reactants or the products side by side, and their lowest form can lie well under it. Atoms keep their numbers in the clean stack, but for added ones and the site's own H, which follow those, and z runs across the layers. Each near atom is given in one periodic image, so a bond may cross the cell's edge. An IAO charge is an atom's charge in our DFT code's intrinsic atomic orbitals.", "bonds_in_HSE06": {"broken": ["In7–P15", "H222–H223"], "formed": ["In6–H222", "In7–O190", "In7–H223", "P15–H223"]}, "reverse_barrier_eV": {"HSE06": 0.62, "HISS": 0.82, "RPBE": 0.38}, "agreement_of_the_functionals": {"spread_of_the_barrier": "0.21 eV, or 11% of HSE06's barrier", "all_give_the_reaction_energy_one_sign": true}, "paths": {"HSE06": {"distance_along_it_angstrom": [0.0, 1.06, 2.68, 4.04, 5.07, 6.31, 7.71], "uncorrected_energy_eV": [0.0, 0.0, 0.27, 1.85, 1.4, 1.56, 1.23], "lengths_angstrom": {"In6–H222": [4.25, 3.49, 2.82, 1.89, 1.75, 1.74, 1.74], "In7–P15": [2.61, 2.61, 2.63, 2.57, 2.57, 3.09, 3.57], "In7–O190": [2.88, 2.88, 2.72, 2.58, 2.42, 2.31, 2.31], "In7–H223": [3.16, 3.24, 3.4, 3.05, 2.69, 1.83, 2.13], "P15–H223": [2.93, 3.44, 2.73, 1.67, 1.45, 1.97, 1.44], "H222–H223": [0.75, 0.75, 0.75, 1.25, 2.33, 2.77, 2.89]}}}, "electrons_in_HSE06": {"gap of InP, eV": 1.32, "start": {"iao_charges": {"H222": 0.03, "H223": -0.01, "In6": 0.75}, "hirshfeld_spins": {"In8": 0.23, "O104": 0.09, "P13": 0.08, "P16": 0.07}, "localised orbitals over the valence edge of InP": [{"eV": 1.48, "spin": "up", "filling": 1.0, "largest_shares": {"In8": 0.22, "P13": 0.09, "O104": 0.08, "P16": 0.08}}]}, "top": {"iao_charges": {"H222": -0.16, "H223": 0.01, "In6": 0.57}, "hirshfeld_spins": {"In6": 0.16, "H223": 0.15, "In21": 0.15, "P15": 0.08}, "localised orbitals over the valence edge of InP": [{"eV": 1.23, "spin": "up", "filling": 1.0, "largest_shares": {"H223": 0.16, "In21": 0.14, "In6": 0.1, "P15": 0.09}}]}, "end": {"iao_charges": {"H222": -0.17, "H223": -0.02, "In6": 0.57}, "hirshfeld_spins": {"In7": 0.39, "P12": 0.16, "P15": 0.12}, "localised orbitals over the valence edge of InP": [{"eV": 1.09, "spin": "up", "filling": 1.0, "largest_shares": {"In7": 0.29, "P12": 0.17, "H223": 0.13, "P15": 0.1}}]}}, "ends_in_HSE06": {"start": [{"atom": "H222", "bonds_angstrom": {"H223": 0.748}}, {"atom": "H223", "bonds_angstrom": {"H222": 0.748}}, {"atom": "In6", "bonds_angstrom": {"O103": 2.11, "O171": 2.155, "P14": 2.46, "P15": 2.551}, "bond_angles_degrees": [77.2, 88.5, 105.6, 118.1, 118.7, 144.8]}], "end": [{"atom": "H222", "bonds_angstrom": {"In6": 1.739}}, {"atom": "H223", "bonds_angstrom": {"P15": 1.443, "In7": 2.131}, "bond_angles_degrees": [172.6]}, {"atom": "In6", "bonds_angstrom": {"H222": 1.739, "O103": 2.17, "O171": 2.375, "P14": 2.501, "P15": 2.577}}]}, "near_atoms_in_HSE06_angstrom": {"start": {"H223": [0.19, -0.61, -1.1], "H222": [0.07, -1.3, -1.35], "P15": [-1.01, 0.83, 1.16], "In6": [0.5, 2.64, 0.18], "In24": [0.43, -0.75, 2.63], "In7": [-2.83, -0.43, -0.21], "P16": [1.84, -2.3, 1.14], "O111": [-2.57, -0.11, -2.29], "O164": [0.51, 1.46, -3.14], "In3": [3.54, -1.03, -0.22], "O107": [3.07, 0.54, -1.53], "O103": [-0.73, 3.74, -1.14], "Hf144": [-1.15, 0.31, -3.78], "O171": [1.85, 3.14, -1.42], "O112": [-0.02, -3.73, -2.03], "O157": [0.64, -0.73, -4.14], "In21": [-2.46, 2.28, 2.75], "O165": [2.4, -2.01, -3.02], "In8": [1.05, -4.37, -0.35], "Hf142": [2.47, 0.22, -3.56], "O202": [-1.39, -2.07, -3.6], "O102": [-4.2, 1.13, -0.62], "Hf218": [0.28, 3.4, -2.87], "P14": [1.98, 3.87, 1.72], "O190": [-3.23, -2.81, -1.77], "Hf189": [0.67, -2.83, -3.93], "Hf184": [3.73, 2.47, -1.72], "P12": [-4.12, -2.17, 1.11]}, "top, those over 0.1 Å from the start": {"H223": [0.0, 0.0, 0.0], "H222": [1.03, 0.53, -0.46], "P15": [-1.14, 0.54, 1.09], "In6": [0.64, 2.3, 0.07], "In24": [0.31, -0.87, 2.64], "In7": [-2.97, -0.61, -0.29], "O107": [3.23, 0.57, -1.61], "O103": [-0.65, 3.62, -1.12], "O171": [2.0, 3.32, -1.47], "In21": [-2.52, 2.12, 2.74], "In8": [0.94, -4.22, -0.32], "O102": [-4.27, 1.05, -0.67], "Hf218": [0.4, 3.47, -2.83], "P14": [1.89, 3.74, 1.68], "P12": [-4.21, -2.3, 1.14]}, "end, those over 0.1 Å from the start": {"H223": [-1.61, 0.3, 0.81], "H222": [0.86, 0.68, -0.64], "P15": [-0.92, 1.07, 1.81], "In6": [0.59, 2.25, 0.08], "In24": [0.42, -0.84, 2.79], "In7": [-2.83, -0.89, -0.48], "O111": [-2.57, -0.1, -2.48], "O164": [0.57, 1.58, -3.25], "O107": [3.2, 0.57, -1.6], "O103": [-0.65, 3.57, -1.11], "Hf144": [-1.15, 0.45, -3.86], "O171": [2.01, 3.34, -1.48], "In21": [-2.67, 2.34, 3.05], "In8": [0.92, -4.21, -0.3], "O202": [-1.43, -2.14, -3.67], "O102": [-4.16, 0.96, -0.69], "Hf218": [0.43, 3.47, -2.83], "P14": [1.9, 3.69, 1.64], "P12": [-4.23, -2.33, 1.18]}}, "run_times": ["r²SCAN relaxation in our DFT code (221 atoms): 172 s on 16 vCPUs (AMD EPYC).", "r²SCAN single point with a search for lower states in our DFT code, 5 runs (220 to 222 atoms): 195 to 287 s each on 32 vCPUs (AMD EPYC, Intel Xeon).", "sketches of the reaction's routes from a model of springs: 4 s on 2 vCPUs (AMD EPYC).", "searches for saddles and their ends with a learned potential, and not DFT (222 atoms): 21 s on one shared H100.", "r²SCAN single point in our DFT code, 2 runs (222 atoms): 125 to 179 s each on 16 vCPUs (AMD EPYC, Intel Xeon).", "r²SCAN relaxation of a reaction's end in our DFT code, 5 runs (220 to 222 atoms): 312 to 1,482 s each on 16 vCPUs (AMD EPYC, Intel Xeon).", "r²SCAN elastic band in our DFT code, 2 runs (222 atoms): 2,097 to 2,548 s each on 32 vCPUs (AMD EPYC).", "HSE06 relaxation in our DFT code (221 atoms): 416 s on 32 vCPUs (AMD EPYC).", "HSE06 single point with a search for lower states in our DFT code, 3 runs (221 to 222 atoms): 59 to 87 s each on one H200.", "HSE06 relaxation of a reaction's end in our DFT code, 3 runs (220 to 222 atoms): 33 to 42 s each on one H200.", "HSE06 elastic band in our DFT code (222 atoms): 481 s on one H200.", "HSE06 single point with a search for lower states in our DFT code, 2 runs (220 to 222 atoms): 76 to 83 s each on one H100.", "HISS single point with a search for lower states in our DFT code, 3 runs (220 to 222 atoms): 88 to 107 s each on one H100.", "HISS single point with a search for lower states in our DFT code, 2 runs (221 to 222 atoms): 102 to 119 s each on one H200.", "RPBE single point with a search for lower states in our DFT code, 5 runs (220 to 222 atoms): 85 to 216 s each on 32 vCPUs (AMD EPYC, Intel Xeon).", "r²SCAN+rVV10 single point with a search for lower states in our DFT code, 5 runs (220 to 222 atoms): 134 to 300 s each on 32 vCPUs (AMD EPYC, Intel Xeon).", "LC-ωPBE single point with a search for lower states in our DFT code, 3 runs (220 to 222 atoms): 157 to 243 s each on one H100.", "LC-ωPBE single point with a search for lower states in our DFT code, 2 runs (222 atoms): 159 to 231 s each on one H200.", "r²SCAN displacements of hydrogen in our DFT code, 3 runs (222 atoms): 1,021 to 1,598 s each on 16 vCPUs (AMD EPYC, Intel Xeon)."]}